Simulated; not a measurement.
{"formula": "In2TiF8", "space_group": "C2/m", "property": "refractive index and optical absorption", "method": {"name": "r²SCAN+U+rVV10 by independent particles, moved to HSE06's gap, without excitons, local fields, phonons or spin–orbit coupling", "program": "dft", "known_error": "In our tests on 54 crystals with direct gaps over 1.2 eV, it missed the refractive index measured below the gap by 3% on average, while Abbe numbers were about a quarter too high, and absorption near the edge was often only half the measured."}, "notes": ["The onsets share the error of HSE06's gap. We have no test on such crystals, and in our tests on other compounds of early transition metals HSE06 was usually wider than the measured gap, mostly an edge of absorption, by 0.4 to 1.0 eV.", "Coordinates of k are in the reciprocal axes of the conventional cell.", "The remaining notes are on the crystal's structure and ground state.", "In our tests on five chlorides and bromides, the gap in r²SCAN with a U was up to 1.5 eV too narrow. We have tested no fluoride, whose gap may be several eV too narrow."], "values": {"refractive_index_at_long_wavelengths": 1.72, "electronic_permittivity": 2.96, "refractive_index_at_589_nm": 1.78, "refractive_index_at_589_nm_by_polarisation": {"along b": 1.67, "perpendicular to the ab plane": 1.79, "along a": 1.88}, "birefringence_at_long_wavelengths": 0.159, "birefringence_at_589_nm": 0.211, "abbe_number": 14, "onset_of_direct_absorption_at_1_per_μm_eV": 3.11, "onset_above_band_gap_eV": 0.14, "onset_of_direct_absorption_at_10_per_μm_eV": 3.74, "direct_absorption_at_589_nm_per_μm": 0, "efficiency_of_an_ideal_solar_cell_0.5_μm_thick_by_direct_absorption_percent": 3.2}, "structure": {"cell": {"a": 10.619, "b": 4.841, "c": 6.518, "beta": 93.16}, "sites": [["In", "4i", 0.1239, 0, 0.4779], ["Ti", "2a", 0, 0, 0], ["F", "4i", 0.1389, 0, 0.8278], ["F", "4i", 0.3133, 0, 0.4585], ["F", "8j", 0.0833, 0.2499, 0.1786]], "relaxed_in": "r²SCAN+U+rVV10 (U = 1.4 eV on Ti)", "starting_structure": "a calculated one from the Alexandria database"}, "ground_state": {"method": "r²SCAN+U+rVV10", "program": "dft", "energy_above_hull_meV_per_atom": 131, "magnetic_order": "none"}, "notes_on_the_results": {"notes": ["Every transition is moved up by 0.75 eV, which makes the least direct gap 3.09 eV, as in HSE06. The band gap in HSE06 is 2.96 eV, and without phonons nothing is absorbed between the two.", "The transition across r²SCAN+U+rVV10's least direct gap, at the zone-boundary point k = (1, 0, −0.5), is weak: its Kane energy 2|p|²/m is 0.93 eV, as a mean over polarisations. No transition at that point up to 3.0 eV higher has a mean Kane energy of 1 eV.", "Some polarisation reaches 1 per μm at 3.09 eV, and at 3.46 eV all of them do, a spread of 0.37 eV. The first polarisation lies at 7° from a and the last along b, 90° apart.", "Up to 10 eV, the mean ε₂, smoothed by 0.1 eV, has 5 peaks, of which the lowest in energy and the most prominent are 1.6 at 3.9 eV, 3.7 at 6.9 eV, 2.5 at 8.2 eV and 2.9 at 9.5 eV.", "Sunlight (AM1.5G) offers 2.1 mA/cm² above the band gap of 2.96 eV, of which a film 500 nm thick on a mirror, with no reflection at its front, absorbs 1.3 by direct transitions. With only the radiative loss of a perfect absorber with that gap, a film's efficiency would be 3.2%."]}, "run_times": {"this_property": ["HSE06 single point with band energies (11 atoms, 64 k-points, bands at 1 k-point): 14 s on 16 vCPUs (AMD EPYC).", "r²SCAN+U+rVV10 single point with independent-particle optics (11 atoms, 240 k-points, 60-point k-mesh for the optics, 88 bands, k·p interpolation between the k-points): 19 s on 16 vCPUs (AMD EPYC).", "r²SCAN+U+rVV10 single point with independent-particle optics (11 atoms, 240 k-points, 1 k-point for the optics, 22 empty bands): 17 s on 16 vCPUs (AMD EPYC).", "Together these used 13 vCPU-minutes."]}}